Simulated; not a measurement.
{"formula": "C6H4Cl2MnN2", "space_group": "P2_1/c", "property": "magnetic ground state among collinear orders", "method": {"name": "r²SCAN+rVV10", "program": "dft", "known_error": "On insulators without a U in our tests, it told rightly whether a magnet has a net moment or is an antiferromagnet in 124 of 135, missed measured ordered moments by 0.4 μB on average, and gave an order to 9 of 22 that really have none. Its competing phases and elements may have used one too. Put on one zero, their energies agreed within 0.13 meV per atom in nine of ten, but about one magnetic run in fifty ended in another state."}, "notes": ["The moments are spins alone, and a site's is that within a sphere whose radius is about 0.4 of its atom's shortest bond.", "Without a U, the gap in r²SCAN+rVV10 of a compound with moments on an open d shell can be several times too narrow."], "caution": "Some of these results are doubtful; see the notes after them.", "values": {"magnetic_order": "antiferromagnetic", "kind_of_order_is_decided_in_this_method": true, "net_moment_μB_per_formula_unit": 0.0, "site_moments_μB": {"Mn": [4.21, -4.21]}, "list_of_orders": [{"order": "the ground state's order (spins opposed in all of the Mn–Mn pairs at 3.63 Å, half at 3.82 Å and none at 9.12 Å)", "energy_meV_per_magnetic_atom": -5.1}, {"order": "spins opposed in all of the Mn–Mn pairs at 3.63 Å, half at 3.82 Å and half at 9.12 Å", "energy_meV_per_magnetic_atom": -5.1}, {"order": "spins opposed in all of the Mn–Mn pairs at 3.63 Å, half at 3.82 Å and all at 9.12 Å", "energy_meV_per_magnetic_atom": -5.1}, {"order": "spins opposed in none of the Mn–Mn pairs at 3.63 Å, none at 3.82 Å and all at 9.12 Å", "energy_meV_per_magnetic_atom": 0.0}, {"order": "parallel spins", "energy_meV_per_magnetic_atom": 0}]}, "structure": {"cell": {"a": 3.621, "b": 14.496, "c": 16.369, "beta": 92.72}, "sites": [["Mn", "4e", 0.2423, 0.1132, 0.4773], ["C", "4e", 0.217, 0.2077, 0.8749], ["C", "4e", 0.2399, 0.0513, 0.8207], ["C", "4e", 0.2544, 0.1484, 0.8086], ["C", "4e", 0.2715, 0.1652, 0.2917], ["C", "4e", 0.3072, 0.1858, 0.7312], ["C", "4e", 0.3136, 0.2194, 0.223], ["N", "4e", 0.2272, 0.5276, 0.3306], ["N", "4e", 0.2278, 0.2008, 0.3663], ["H", "4e", 0.1796, 0.1813, 0.9359], ["H", "4e", 0.2745, 0.0907, 0.2874], ["H", "4e", 0.3407, 0.1409, 0.6792], ["H", "4e", 0.352, 0.187, 0.1645], ["Cl", "4e", 0.2434, 0.7029, 0.9586], ["Cl", "4e", 0.266, 0.5103, 0.0901]], "relaxed_in": "r²SCAN+rVV10", "starting_structure": "a measured one from the Crystallography Open Database"}, "ground_state": {"method": "r²SCAN+rVV10", "program": "dft", "energy_above_hull_meV_per_atom": 253}, "notes_on_the_results": {"notes": ["By their coarse meshes of k-points, the list's energies can be several meV off.", "The crystal's relaxation began in space group Pnma with 60 atoms in the primitive cell, and didn't keep that symmetry.", "Spins are opposed in all of the Mn–Mn pairs at 3.62 Å and in none at 3.81 Å. The spins form (100) layers 1.9 Å apart, two up and two down.", "This is the lowest state found from ten collinear starts. The list's distances and energies, per Mn, are from rougher runs with fewer k-points, on the structure relaxed from parallel spins. With the two compared states relaxed and with the full k-points, this state lies 6.9 meV per Mn below parallel spins. The list leaves out further states, from 0.0 up."]}}